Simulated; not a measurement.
{"formula": "Ni2MnTe3", "space_group": "P2_1/m", "property": "relaxed structure and formation energy", "method": {"name": "r²SCAN+rVV10", "program": "dft", "known_error": "On layered crystals in our tests, it missed measured formation enthalpies by 0.08 eV per atom and volumes by 1.9% on average. Its competing phases and elements may have used any of our builds. Put on one zero, their energies agreed within 0.13 meV per atom in nine of ten, but about one magnetic run in fifty ended in another state."}, "notes": ["A learned potential took the relaxation's first steps, and DFT finished it. No distortion of lower symmetry was looked for, except any that an order of spins or orbitals brings, so the crystal may be unstable against one.", "The values with spin–orbit coupling rest on a further run, with no atom moved and the spins started along c. All the others leave it out.", "The hull is built from a list of measured and predicted phases of these elements, in the same method. Most of those were relaxed by a learned potential and then loosely by DFT, which in a few left the potential's cell as it was.", "In our tests the cohesive energies of 22 transition metals missed by 0.4 eV per atom on average, and a compound carries its elements' errors in proportion.", "The states at the Fermi level are averaged over about 0.1 eV.", "A label such as Ni1 counts that element's sites, in the structure's order.", "Our list of phases has no other structure of this formula, so none was compared.", "r²SCAN+rVV10 can give a metal moments that are too large, or that the real one lacks, and can choose the wrong order."], "caution": "Some of these results are doubtful; see the notes after them.", "values": {"formation_energy_eV_per_atom": -0.28, "energy_above_hull_meV_per_atom": 49, "cohesive_energy_eV_per_atom": 3.75, "band_gap_eV": 0.0, "states_at_fermi_level_per_eV_per_atom": 0.62, "unenhanced_sommerfeld_coefficient_mJ_per_K2_per_mol_of_atoms": 1.46, "density_g_per_cm3": 6.98, "volume_Å3_per_atom": 22.0, "magnetic_order": "ferrimagnetic", "kind_of_order_is_decided_in_this_method": false, "net_moment_μB_per_formula_unit": 2.5, "formation_energy_with_spin_orbit_eV_per_atom": -0.274, "band_gap_with_spin_orbit_eV": 0.0, "states_at_fermi_level_with_spin_orbit_per_eV_per_atom": 0.63, "dimensions_of_bonding": 2, "is_polar": false, "nearest_neighbours_Å": {"Ni–Te": 2.5, "Ni–Mn": 2.68}, "neighbours": {"Ni1": "4 Te (3 at 2.50 and 1 at 2.58 Å), 2 Ni at 2.56 Å and 3 Mn at 2.68 Å [NiTe₄ tetrahedron, angles 98 to 119°]", "Ni2": "4 Te (3 at 2.50 and 1 at 2.51 Å), 2 Ni at 2.75 Å and 2 Mn at 2.87 Å [NiTe₄ tetrahedron, angles 94 to 119°]", "Mn": "5 Ni (3 at 2.68 and 2 at 2.87 Å) and 5 Te (1 at 2.70, 2 at 2.73 and 2 at 2.90 Å) [1 more Te at 3.51 Å]", "Te1": "3 Ni at 2.50 Å and 1 Mn at 2.70 Å", "Te2": "3 Ni (2 at 2.50 and 1 at 2.58 Å) and 2 Mn at 2.90 Å", "Te3": "2 Ni at 2.50 and 2.51 Å and 2 Mn at 2.73 Å"}, "shortest_distances_of_other_pairs_Å": {"Mn–Mn": 3.78}, "lowest_mixture_of_other_formulas": [{"formula": "NiTe", "space_group": "R3m", "share_of_atoms": 0.667, "formation_energy_eV_per_atom": -0.208, "structure_is_by_analogy": true}, {"formula": "MnTe", "space_group": "P4/nmm", "share_of_atoms": 0.333, "formation_energy_eV_per_atom": -0.568, "structure_is_from": "our own calculations"}], "energy_above_that_mixture_meV_per_atom": 49}, "structure": {"cell": {"a": 7.312, "b": 3.778, "c": 9.917, "beta": 105.44}, "sites": [["Ni", "2e", 0.0424, 0.25, 0.4264], ["Ni", "2e", 0.5994, 0.25, 0.0917], ["Mn", "2e", 0.203, 0.25, 0.7026], ["Te", "2e", 0.5765, 0.25, 0.8357], ["Te", "2e", 0.7296, 0.25, 0.5002], ["Te", "2e", 0.9558, 0.25, 0.1647]], "relaxed_in": "r²SCAN+rVV10", "before_relaxation": {"source": "a calculated one from the Open Quantum Materials Database", "space_group": "P2_1/m", "cell": {"a": 7.444, "b": 3.708, "c": 10.064, "beta": 107.12}, "sites": [["Ni", "2e", 0.0421, 0.25, 0.4284], ["Ni", "2e", 0.5946, 0.25, 0.0884], ["Mn", "2e", 0.2113, 0.25, 0.7027], ["Te", "2e", 0.5761, 0.25, 0.8317], ["Te", "2e", 0.7239, 0.25, 0.4876], ["Te", "2e", 0.9481, 0.25, 0.1702]]}}, "notes_on_the_results": {"notes": ["Through its 4 Te, Ni1 shares edges with 2 Ni and 3 Mn, and corners with 3 Ni (Ni–Te–Ni 98 to 105°) and 2 Mn. Through its 4 Te, Ni2 shares edges with 2 Ni and 2 Mn, and corners with 3 Ni (Ni–Te–Ni 98 to 105°) and 1 Mn. Through its 5 Te, Mn shares edges with 5 Ni and 2 Mn, and corners with 3 Ni.", "The strongest bonds, judged by their lengths, form layers, and the shortest contact between those is Te–Te at 3.78 Å.", "The formation energy is relative to ferromagnetic fcc Ni, antiferromagnetic δ-Mn (lower in r²SCAN+rVV10 than its usual form) and trigonal Te.", "The MnTe in the mixture lies 12 meV per atom below its usual form, which is in space group P6_3/mmc (COD 1537607).", "The magnetic order is undecided, since the lowest states are too close to rank with confidence."]}, "run_times": {"relaxation_and_ground_state": ["The learned potential PET-OMat, first guess at the structure, which DFT may not use (12 atoms): 8 s on 4 vCPUs (Intel Xeon).", "r²SCAN+rVV10 single point, 10 runs (spin-polarised): from 2.3 min (12 atoms, 168 k-points, light settings) to 5.9 min (24 atoms, 84 k-points, light settings) on 4 vCPUs, summing to 37 min.", "r²SCAN+rVV10 single point, 6 runs (spin-polarised, light settings): from 36 s (12 atoms, 168 k-points) to 85 s (24 atoms, 84 k-points) on 16 vCPUs, summing to 6.1 min.", "r²SCAN+rVV10 single point, 2 runs (24 atoms, 84 k-points, spin-polarised, light settings): 10 to 11 s each on one H100 GPU.", "r²SCAN+rVV10 relaxation (12 atoms, 150 k-points, spin-polarised, 8 steps): 1.8 min on 4 vCPUs (AMD EPYC 9R45).", "r²SCAN+rVV10 relaxation, 2 runs (spin-polarised): 5 s (24 atoms, 168 k-points, 2 steps) and 6 s (12 atoms, 336 k-points, 4 steps) on one H100 GPU.", "r²SCAN+rVV10 relaxation (24 atoms, 72 k-points, spin-polarised, 8 steps): 98 s on 16 vCPUs (AMD EPYC).", "r²SCAN+rVV10 single point, 12 runs (spin-polarised, light settings): from 25 s to 2.3 min (both of those: 12 atoms, 168 k-points) on 4 vCPUs, summing to 13 min.", "r²SCAN+rVV10 single point, 13 runs (spin-polarised, light settings): from 9 s to 65 s (both of those: 12 atoms, 168 k-points) on 16 vCPUs, summing to 5.8 min.", "r²SCAN+rVV10 single point, 6 runs (24 atoms, spin-polarised, light settings): from 4 s (84 k-points) to 4 s (90 k-points) on one H100 GPU, summing to 24 s.", "r²SCAN+rVV10 single point with band energies (12 atoms, 336 k-points, bands at 252 k-points, spin-polarised): 5 s on one H100 GPU.", "r²SCAN+rVV10 single point with density of states (12 atoms, 72 k-points, 576-point k-mesh for the density of states, spin-polarised): 72 s on 4 vCPUs (Intel Xeon 6975P-C).", "r²SCAN+rVV10+SOC single point with density of states (12 atoms, 72 k-points, 576-point k-mesh for the density of states): 7.6 min on 16 vCPUs (AMD EPYC).", "Together these used 9.2 vCPU-hours and 60 s of an H100."]}}